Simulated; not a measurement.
{"formula": "CuInS2", "space_group": "R3m", "property": "refractive index and optical absorption", "method": {"name": "r²SCAN by independent particles, moved to HSE06's gap, without excitons, local fields, phonons or spin–orbit coupling", "program": "dft", "known_error": "In our tests on 54 crystals with direct gaps over 1.2 eV, it missed the refractive index measured below the gap by 3% on average, while Abbe numbers were about a quarter too high, and absorption near the edge was often only half the measured."}, "notes": ["The onsets share the error of HSE06's gap. In our tests on 80 compounds of Cu or Ag, HSE06 missed the measured gap by 0.35 eV on average, and was usually too narrow.", "The remaining notes are on the crystal's structure and ground state.", "r²SCAN puts Cu's and Ag's filled d levels too high, so such a compound's gap is typically 0.6 to 1.1 eV too narrow, and can close."], "caution": "Some of these results are doubtful; see the notes after them.", "values": {"refractive_index_at_long_wavelengths": 2.89, "electronic_permittivity": 8.36, "refractive_index_at_589_nm": 3.11, "refractive_index_at_589_nm_by_polarisation": {"across c": 3.12, "along c": 3.09}, "birefringence_at_long_wavelengths": 0.051, "birefringence_at_589_nm": 0.035, "abbe_number": null, "onset_of_direct_absorption_at_1_per_μm_eV": 1.21, "onset_above_band_gap_eV": 0.12, "onset_of_direct_absorption_at_10_per_μm_eV": 2.32, "direct_absorption_at_589_nm_per_μm": 7.2, "efficiency_of_an_ideal_solar_cell_0.5_μm_thick_by_direct_absorption_percent": 28.7}, "measured": ["Measured on CuInS2 (chalcopyrite, I-42d): electronic permittivity 6.3 (from refractive index squared).", "Measured on CuInS2 (I-42d): electronic permittivity 6.3 (298 K, from refractive index squared).", "Measured on CuInS2 (chalcopyrite, I-42d): refractive index 2.6.", "Measured on CuInS2 (I-42d): refractive index 2.7907 (at 900 nm, in the basal plane).", "Measured on CuInS2 (I-42d): refractive index 2.7713 (at 900 nm, along c).", "Measured on CuInS2 (I-42d): refractive index 2.5366 (at 10000 nm, in the basal plane).", "Measured on CuInS2 (I-42d): refractive index 2.602 (at 2000 nm, in the basal plane).", "Measured on CuInS2 (I-42d): refractive index 2.5225 (at 10000 nm, along c).", "Measured on CuInS2 (I-42d): size of the birefringence 0.0082 (ne < no)."], "structure": {"cell": {"a": 3.846, "c": 18.364}, "sites": [["Cu", "3a", 0, 0, 0], ["In", "3a", 0, 0, 0.1404], ["S", "3a", 0, 0, 0.3767], ["S", "3a", 0, 0, 0.8758]], "relaxed_in": "r²SCAN", "starting_structure": "a calculated one from the Alexandria database"}, "ground_state": {"method": "r²SCAN", "program": "dft", "energy_above_hull_meV_per_atom": 70, "magnetic_order": "none"}, "notes_on_the_results": {"notes": ["Every transition is moved up by 0.70 eV, which makes the least direct gap 1.19 eV, as in HSE06. The band gap in HSE06 is 1.10 eV, and without phonons nothing is absorbed between the two.", "The transition across r²SCAN's least direct gap, at Γ, is allowed: its Kane energy 2|p|²/m is 2.71 eV, as a mean over polarisations (4.1 across c and 0.00 along c). That is summed over the 2 transitions within about 0.03 eV of the lowest.", "Some polarisation reaches 1 per μm at 1.20 eV, and at 1.42 eV all of them do, a spread of 0.22 eV. By axis, it is first reached at 1.20 eV across c and 1.42 eV along c.", "Up to 8 eV, the mean ε₂, smoothed by 0.1 eV, has peaks of 7.7 at 3.6 eV and 11 at 7.2 eV.", "Light of 589 nm lies above the direct gap, so the index there is the real part of a complex one, which we haven't tested and which can change fast with the wavelength. The mean index rises by 0.0887 from 656 to 486 nm, for an Abbe number of 23.8, which doesn't count, since the crystal absorbs at or near those wavelengths.", "Sunlight (AM1.5G) offers 44.3 mA/cm² above the band gap of 1.10 eV, of which a film 500 nm thick on a mirror, with no reflection at its front, absorbs 38.8 by direct transitions. With only the radiative loss of a perfect absorber with that gap, a film's efficiency would be 28.7%. That is as uncertain as the absorption near the edge.", "The shift exceeds the gap that it corrects, so the strength of the absorption near the edge is uncertain.", "The remaining notes are on the crystal's structure and ground state.", "The crystal lies 70 meV per atom above another structure of this formula, a measured one (COD 9009929) in space group I-42d."]}, "run_times": {"this_property": ["HSE06 single point with band energies (4 atoms, 196 k-points, bands at 1 k-point): 14 s on 16 vCPUs (AMD EPYC).", "r²SCAN single point with independent-particle optics (4 atoms, 500 k-points, 38 bands, k·p interpolation between the k-points): 19 s on 4 vCPUs (AMD EPYC).", "r²SCAN single point with independent-particle optics (4 atoms, 500 k-points, 1 k-point for the optics, 6 empty bands): 10 s on 4 vCPUs (AMD EPYC).", "Together these used 5.7 vCPU-minutes."]}}